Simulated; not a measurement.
{"formula": "FeAs2", "space_group": "Pnnm", "property": "lattice thermal conductivity", "of": {"temperature_K": 300}, "method": {"name": "the phonons' Boltzmann equation with three-phonon, four-phonon and isotope scattering, and wave-like tunnelling between branches, on forces from r²SCAN", "program": "The DFT code, phono3py 4.13 and FourPhonon 1.3, with our own scripts for the force constants", "known_error": "In our test of r²SCAN near 300 K on 44 crystals that are bonded in three dimensions, it lay typically 13% above single crystals' measured values and 50% above polycrystals', and one in ten was off by a factor of 2."}, "notes": ["The conductivity is a mean over directions, for the perfect lattice as it is at 0 K, whether or not that survives to this temperature.", "The force constants were fitted to the forces in 156 randomly displaced supercells, with Born charges found by perturbation theory with r²SCAN.", "The strongest bonds set the cubic forces' share, which says little of a loosely held atom.", "The carriers' medians are weighted by the heat that each mode carries, and that of the free path needn't be the product of the other two. These medians follow whichever modes still carry the heat, so more scattering can raise them.", "Branches are counted from the lowest at each wavevector.", "The phonons' mesh has 2,079 wavevectors, and a listed mode's share of the heat is that of all its equivalent wavevectors together. The modes nearest Γ also stand for the longer waves that the mesh misses, so their shares, and those of the lowest frequencies, depend on the mesh.", "The grains' walls are taken to scatter every phonon. The values by axis within one grain have the bulk crystal's tunnelling.", "Wavevectors q are in the reciprocal axes of the conventional cell."], "structure": {"cell": {"a": 5.25, "b": 5.966, "c": 2.873}, "sites": [["Fe", "2a", 0, 0, 0], ["As", "4g", 0.1787, 0.363, 0]], "relaxed_in": "r²SCAN", "starting_structure": "a measured one from the Crystallography Open Database"}, "values": {"conductivity_W_per_m_K": 38, "conductivity_by_axis_W_per_m_K": {"a": 38, "b": 35, "c": 41}, "isotopically_pure_conductivity_W_per_m_K": 38, "conductivity_in_100_nm_grains_W_per_m_K": 23, "conductivity_by_axis_within_one_100_nm_grain_W_per_m_K": {"a": 22, "b": 20, "c": 26}, "frequency_below_which_heat_is_carried_in_100_nm_grains_cm-1": {"50%": 162, "90%": 242}, "percent_of_heat_by_the_lowest_three_branches_in_100_nm_grains": 45, "lattice_thermal_diffusivity_mm2_per_s": 15, "isochoric_heat_capacity_MJ_per_m3_K": 2.49, "heat_carriers": {"median_free_path_nm": 50, "median_speed_km_per_s": 2.9, "median_lifetime_ps": 18, "percent_of_heat_capacity_that_carries_half_the_heat": 5.4}, "frequency_below_which_heat_is_carried_cm-1": {"50%": 127, "90%": 228}, "percent_of_heat_by_frequency_cm-1": {"0 to 50": 14, "50 to 100": 24, "100 to 150": 21, "150 to 200": 19, "200 to 250": 17, "250 to 300": 4, "over 300": 1}, "percent_of_heat_by_branch": {"1": 21, "2": 16, "3": 21, "4": 8, "5": 4, "6": 4, "7 to 18": 27}, "modes_that_carry_the_most_heat": [{"branch": 3, "at": "q = (1/11, 0, 0)", "equivalent_wavevectors": 2, "frequency_cm-1": 38, "speed_km_per_s": 6.5, "lifetime_ps": 150, "percent_of_heat": 1.5}, {"branch": 3, "at": "q = (1/11, 1/9, 1/21)", "equivalent_wavevectors": 8, "frequency_cm-1": 66, "speed_km_per_s": 6.4, "lifetime_ps": 38, "percent_of_heat": 1.1}, {"branch": 3, "at": "q = (0, 1/9, 1/21)", "equivalent_wavevectors": 4, "frequency_cm-1": 50, "speed_km_per_s": 6.1, "lifetime_ps": 70, "percent_of_heat": 1.1}, {"branch": 1, "at": "q = (0, 0, 1/21)", "equivalent_wavevectors": 2, "frequency_cm-1": 19, "speed_km_per_s": 3.3, "lifetime_ps": 420, "percent_of_heat": 1.0}, {"branch": 1, "at": "q = (1/11, 0, 1/21)", "equivalent_wavevectors": 4, "frequency_cm-1": 29, "speed_km_per_s": 3.6, "lifetime_ps": 190, "percent_of_heat": 1.0}, {"branch": 1, "at": "q = (1/11, 1/9, 1/21)", "equivalent_wavevectors": 8, "frequency_cm-1": 37, "speed_km_per_s": 3.6, "lifetime_ps": 100, "percent_of_heat": 1.0}, {"branch": 3, "at": "q = (1/11, 1/9, 0)", "equivalent_wavevectors": 4, "frequency_cm-1": 59, "speed_km_per_s": 6.8, "lifetime_ps": 49, "percent_of_heat": 0.9}, {"branch": 3, "at": "q = (0, 0, 1/21)", "equivalent_wavevectors": 2, "frequency_cm-1": 33, "speed_km_per_s": 5.8, "lifetime_ps": 110, "percent_of_heat": 0.8}], "heat_capacity_weighted_anharmonic_linewidth_percent_of_frequency": 0.29, "cubic_forces_at_classical_thermal_displacements_percent_of_harmonic": 12, "four_phonon_percent_of_heat_carrying_phonons_scattering": 6, "tunnelling_percent_of_conductivity": 0}, "ground_state": {"method": "r²SCAN", "program": "dft", "energy_above_hull_meV_per_atom": 0, "magnetic_order": "none"}, "notes_on_the_results": {"notes": ["The conductivity would be 9% higher without four-phonon scattering, and 8% lower in the relaxation-time approximation.", "Our own correction for the longest sound waves, which phono3py's mesh samples poorly, gives 6% of the conductivity.", "By the fitted force constants, the lowest optical mode at Γ is 134 cm⁻¹, moving the atoms mostly along c, with 98% of its kinetic energy on As; and the lowest mode of the waves that double the cell, at q = (0, 1/2, 0), is 89 cm⁻¹, moving the atoms mostly along c, with 82% of its kinetic energy on As and 18% on Fe.", "A separate calculation of its harmonic spectrum, by frozen waves, found no imaginary mode at its own wavevectors.", "The remaining notes are on the crystal's structure and ground state.", "At its size, the gap in r²SCAN is typically 20 to 40% too narrow, by our tests, and can be under half the real one."]}, "run_times": {"this_property": ["Drawing of randomly displaced supercells: 2 s on 4 vCPUs (AMD EPYC).", "r²SCAN single point, 154 runs: from 15 s (18 atoms, 3×3×3 k-mesh) to 63 s (30 atoms, 18 k-points) on 4 vCPUs (AMD EPYC), summing to 76 min.", "r²SCAN single point, 6 runs (30 atoms): from 14 s (24 k-points) to 18 s (3×3×3 k-mesh) on 16 vCPUs (AMD EPYC), summing to 94 s.", "r²SCAN DFPT permittivity and Born charges with their ground state (6 atoms, 440 k-points, further k-points of its own for the field's response): 27 s on 16 vCPUs (AMD EPYC).", "phono3py and FourPhonon, phonon Boltzmann transport with three-phonon scattering and randomly sampled four-phonon processes, after a fit of force constants to given forces (6 atoms, 2,079 three-phonon q-points): 5.2 min on 16 vCPUs (AMD EPYC).", "Together these used 7.0 vCPU-hours."]}}